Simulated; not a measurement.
{"material": "amorphous SiO₂/largely crystalline HfO₂ with an oxide layer of 50% Na and 50% Ti", "family": "dipole layers between amorphous silica and largely crystalline hafnia", "design": {"dopant": "Ti", "codopant": "Na", "share": 50}, "added_cations_1e14_per_cm2": {"Na": 3.63, "Ti": 3.63}, "method": "Learned potentials made this structure. NEP89 quenched the two films, and PET-MAD relaxed them, and then, with every mass set to 25 u, melted the middle of the stack at 5000 K, held it at 3200 K for 4.5 ps, cooled it to 1400 K in 9 ps and then to 100 K, and relaxed it. r²SCAN at 500 eV (PAW, Γ point, dipole correction) then relaxed it for up to 12 steps, towards 0.12 eV/Å. Atoms tagged 0 stayed where the potentials put them, and those tagged 2 moved as one body. The undoped stacks' and crystalline oxides' values were calculated beforehand in the DFT code, with the same PAW files. A threshold shift is the vacuum step of a blank, which is the same stack with a layer of HfO₂, less this stack's.", "check_against_measurements": "This method missed its check: for six elements, differences between mean shifts were 0.32 V off, where 0.25 was allowed and predicting no change gives 0.44. That supports a large change's direction, and not its size. The other quantities are unchecked. No measured shift was compared for Na. Measured with Ti alone, in other stacks: about +0.25 V for 1 nm of its oxide (Maeng et al., Applied Physics Letters 96, 082905, 2010).", "limits": "There is no silicon channel, gate metal or fixed charge, and the layer was put at the interface by hand. The potentials have no explicit long-range electrostatics. PET-MAD's energies favour large dipoles more than r²SCAN's do, so it probably exaggerates differences between layers. The slab's free faces can set its gap. The melt's height is fixed by an assumed volume for each oxide, which the added thickness mostly repeats.", "note": "This is one small glass. Its step scatters from glass to glass by 0.6 to 1.2 V, depending on the layer, so only the mean of many is a prediction. A state's shares are as the DFT code divides it among the atoms, and another division would give other shares.", "zero_of_the_shifts": "The blank only adds HfO₂ to HfO₂, which should shift nothing, yet its vacuum step lies 0.26 ± 0.05 V from that of the stack with no layer, for an unknown cause. So the zero of these shifts is unsure by about that much, and those from the blank were mostly more negative than the measured ones.", "threshold_shift_of_all_cells_V": {"mean": -0.97, "standard_error": 0.075, "cells": 127, "mean_from_the_stack_with_no_layer": -0.704}, "r2SCAN": {"vacuum_step_hafnia_less_silica_eV": 0.406, "slab_gap_eV": 2.736, "highest_filled_state_shares": {"Si": 0.0, "O": 0.95, "Hf": 0.04, "Na": 0.0, "Ti": 0.0}, "lowest_empty_state_shares": {"Si": 0.01, "O": 0.24, "Hf": 0.0, "Na": 0.01, "Ti": 0.75}, "threshold_shift_V": -2.427, "largest_force_left_eV_per_angstrom": 0.369, "dopants": {"Na": {"effective_coordination_number": 3.73, "oxygen_bond_angstrom": 2.304, "share_of_its_oxygens_on_Si": 0.5, "share_of_its_oxygens_on_Hf": 0.31}, "Ti": {"effective_coordination_number": 4.17, "oxygen_bond_angstrom": 1.855, "share_of_its_oxygens_on_Si": 0.43, "share_of_its_oxygens_on_Hf": 0.36}}, "Si_O_Si_bridges": 44, "oxygens_on_one_Si": 8, "O_O_bonds": 0}, "structure_from_the_learned_potentials": {"cell_angstrom": [10.5, 10.5, 28.0], "elements": "Si O O Si O O Si O O O O O O O O O O O Si Si O Si O O O O Si Si O O Si O O Si Si O Si O Si Si O O O O Si Si O O O O O O O Si Si O O O Si Si Si O O Si O O O Si O O O Si O Hf Hf O Hf O O O Hf O O Hf O O O O O O Hf Hf Hf O O O O Hf O Hf Hf O O Hf Hf O O Hf O Hf Hf O Hf O Hf O Hf O O O O O Hf O O Hf O O O Hf O O O O O O O O O O O Hf O Hf Na Ti Ti O O Ti O O O Na O O O Ti O Na O Na", "tags": "110110010111001001101111011001000100010100000111100100100011011010001010111222122112212221121211222211121221122221121111221122121121211221221112111111111111111111", "positions_angstrom": [[3.873, 2.714, 11.316], [3.786, 6.612, 9.524], [6.627, 9.704, 5.15], [1.206, 2.246, 12.43], [7.463, 4.24, 12.578], [6.718, 4.893, 7.344], [4.509, 2.993, 8.057], [5.903, 2.865, 8.83], [7.6, 8.615, 7.441], [0.895, 0.648, 12.524], [5.95, 6.177, 11.37], [6.682, 10.406, 9.556], [5.556, 5.339, 5.006], [1.045, 4.351, 5.667], [4.135, 9.909, 9.683], [8.348, 3.036, 8.007], [1.243, 9.675, 5.281], [7.31, 4.54, 10.03], [0.026, 6.054, 10.166], [0.204, 8.68, 6.057], [4.135, 7.911, 11.543], [5.394, 0.053, 10.574], [2.815, 2.569, 12.557], [0.624, 7.673, 10.196], [4.457, 6.346, 7.126], [7.766, 9.26, 17.301], [5.009, 7.119, 10.455], [7.862, 9.688, 6.226], [9.864, 2.401, 5.97], [1.198, 4.971, 9.848], [4.021, 10.445, 8.166], [7.293, 3.114, 5.558], [2.915, 6.08, 5.033], [1.33, 3.36, 9.653], [3.371, 5.82, 8.189], [4.822, 3.277, 6.477], [7.117, 3.914, 8.587], [5.726, 9.787, 11.931], [1.555, 5.878, 5.923], [6.43, 4.63, 11.422], [3.652, 4.265, 8.606], [3.831, 10.454, 5.046], [1.917, 5.953, 7.504], [3.85, 1.557, 8.256], [6.113, 4.17, 6.005], [10.127, 2.677, 15.179], [6.177, 7.899, 9.593], [9.708, 5.555, 11.431], [4.947, 3.906, 11.481], [1.891, 1.73, 5.899], [5.171, 9.845, 7.185], [2.777, 2.765, 10.114], [8.015, 0.734, 6.715], [0.844, 2.901, 6.403], [4.743, 8.757, 12.838], [9.223, 9.119, 5.548], [2.683, 10.059, 7.331], [0.941, 3.118, 8.017], [10.093, 8.09, 8.933], [7.266, 8.954, 9.015], [2.395, 0.167, 5.844], [0.201, 6.009, 13.904], [5.742, 8.055, 13.78], [8.362, 2.306, 6.536], [8.798, 8.85, 9.616], [4.749, 7.971, 5.127], [0.517, 7.113, 5.665], [4.431, 6.442, 5.512], [9.689, 6.488, 8.775], [0.293, 8.938, 7.664], [0.521, 2.745, 10.993], [5.069, 9.499, 5.586], [3.346, 9.388, 13.34], [6.548, 2.238, 18.854], [8.935, 0.371, 17.652], [3.685, 9.232, 21.174], [4.802, 7.484, 21.463], [6.167, 0.481, 22.935], [2.331, 7.455, 19.002], [3.683, 5.738, 21.175], [4.8, 0.483, 21.46], [10.358, 5.8, 17.368], [5.053, 7.452, 19.324], [7.466, 9.226, 22.564], [3.685, 2.235, 21.173], [7.579, 7.506, 19.132], [8.935, 5.73, 21.175], [6.211, 2.227, 20.977], [8.61, 0.477, 22.986], [7.588, 4.025, 19.013], [9.073, 7.498, 17.717], [2.217, 9.231, 22.568], [1.212, 5.707, 18.854], [3.361, 3.985, 22.987], [10.287, 3.913, 19.185], [5.072, 5.694, 17.374], [8.61, 3.975, 22.985], [4.8, 3.986, 21.461], [8.614, 7.479, 22.992], [7.462, 2.226, 22.561], [3.81, 0.541, 17.558], [0.547, 2.901, 13.792], [5.099, 3.986, 19.377], [2.214, 2.233, 22.563], [3.786, 7.413, 17.561], [0.918, 3.983, 22.937], [8.936, 9.226, 21.174], [1.241, 9.237, 18.849], [0.892, 9.058, 14.617], [10.054, 7.478, 21.466], [10.05, 3.978, 21.462], [0.965, 9.222, 20.984], [7.465, 5.728, 22.564], [2.598, 5.545, 17.301], [6.374, 9.214, 18.873], [3.366, 7.485, 22.994], [1.222, 2.294, 18.783], [5.173, 2.285, 17.398], [3.405, 7.573, 15.536], [5.069, 0.457, 19.29], [6.213, 9.225, 20.98], [6.173, 7.479, 22.937], [3.846, 3.954, 17.817], [9.087, 3.92, 15.057], [6.168, 3.982, 22.935], [2.214, 5.734, 22.567], [10.349, 7.464, 19.356], [0.961, 2.227, 20.979], [9.108, 7.718, 15.697], [9.003, 4.152, 17.494], [6.212, 5.728, 20.979], [10.276, 0.703, 19.175], [0.962, 5.727, 20.981], [0.151, 2.803, 16.74], [9.295, 9.182, 13.138], [3.36, 0.484, 22.985], [8.934, 2.226, 21.171], [2.305, 0.515, 19.034], [0.923, 7.478, 22.942], [0.919, 0.483, 22.936], [7.584, 0.45, 19.135], [6.461, 5.771, 18.85], [10.295, 9.27, 17.485], [10.05, 0.477, 21.462], [6.638, 8.1, 15.657], [9.853, 7.584, 14.178], [2.799, 9.232, 15.161], [3.631, 0.259, 15.571], [2.514, 9.249, 17.237], [9.069, 5.082, 13.217], [5.056, 9.12, 17.363], [2.674, 2.318, 17.329], [7.832, 5.821, 17.267], [7.447, 8.163, 12.222], [8.114, 2.215, 17.355], [9.663, 1.078, 15.096], [8.318, 6.603, 13.516], [10.383, 10.356, 13.847], [4.856, 1.475, 11.042], [2.118, 9.068, 11.359], [2.362, 3.959, 19.245], [1.935, 5.725, 15.214]]}, "structure_after_r2SCAN": {"cell_angstrom": [10.5, 10.5, 28.0], "elements": "Si O O Si O O Si O O O O O O O O O O O Si Si O Si O O O O Si Si O O Si O O Si Si O Si O Si Si O O O O Si Si O O O O O O O Si Si O O O Si Si Si O O Si O O O Si O O O Si O Hf Hf O Hf O O O Hf O O Hf O O O O O O Hf Hf Hf O O O O Hf O Hf Hf O O Hf Hf O O Hf O Hf Hf O Hf O Hf O Hf O O O O O Hf O O Hf O O O Hf O O O O O O O O O O O Hf O Hf Na Ti Ti O O Ti O O O Na O O O Ti O Na O Na", "tags": "110110010111001001101111011001000100010100000111100100100011011010001010111222122112212221121211222211121221122221121111221122121121211221221112111111111111111111", "positions_angstrom": [[3.862, 2.756, 11.332], [3.776, 6.633, 9.514], [6.627, 9.704, 5.15], [1.162, 2.424, 12.417], [7.49, 4.362, 12.578], [6.718, 4.893, 7.344], [4.509, 2.993, 8.057], [5.906, 2.863, 8.82], [7.6, 8.615, 7.441], [0.836, 0.84, 12.552], [5.915, 6.214, 11.354], [6.67, 10.444, 9.52], [5.556, 5.339, 5.006], [1.045, 4.351, 5.667], [4.137, 9.916, 9.675], [8.348, 3.036, 8.007], [1.243, 9.675, 5.281], [7.298, 4.57, 10.015], [0.075, 6.096, 10.137], [0.204, 8.68, 6.057], [4.095, 7.968, 11.543], [5.388, 0.085, 10.558], [2.775, 2.714, 12.552], [0.637, 7.722, 10.182], [4.457, 6.346, 7.126], [7.73, 9.764, 17.179], [4.976, 7.168, 10.461], [7.862, 9.688, 6.226], [9.864, 2.401, 5.97], [1.26, 5.028, 9.809], [4.021, 10.445, 8.166], [7.293, 3.114, 5.558], [2.915, 6.08, 5.033], [1.348, 3.408, 9.637], [3.371, 5.82, 8.189], [4.822, 3.277, 6.477], [7.117, 3.914, 8.587], [5.764, 9.804, 11.886], [1.555, 5.878, 5.923], [6.442, 4.684, 11.424], [3.652, 4.265, 8.606], [3.831, 10.454, 5.046], [1.917, 5.953, 7.504], [3.85, 1.557, 8.256], [6.113, 4.17, 6.005], [10.063, 2.97, 15.12], [6.154, 7.937, 9.587], [9.759, 5.603, 11.392], [4.979, 3.914, 11.484], [1.891, 1.73, 5.899], [5.171, 9.845, 7.185], [2.78, 2.781, 10.107], [8.015, 0.734, 6.715], [0.844, 2.901, 6.403], [4.73, 8.844, 12.826], [9.223, 9.119, 5.548], [2.683, 10.059, 7.331], [0.941, 3.118, 8.017], [10.09, 8.115, 8.936], [7.254, 8.98, 9.015], [2.395, 0.167, 5.844], [0.205, 6.245, 13.854], [5.706, 8.09, 13.745], [8.362, 2.306, 6.536], [8.792, 8.879, 9.603], [4.749, 7.971, 5.127], [0.517, 7.113, 5.665], [4.431, 6.442, 5.512], [9.716, 6.515, 8.754], [0.293, 8.938, 7.664], [0.5, 2.849, 10.952], [5.069, 9.499, 5.586], [3.403, 9.651, 13.246], [6.492, 2.735, 18.715], [8.892, 0.87, 17.517], [3.651, 9.762, 21.031], [4.768, 8.014, 21.32], [6.133, 1.011, 22.792], [2.292, 7.989, 18.893], [3.65, 6.268, 21.032], [4.766, 1.013, 21.317], [10.298, 6.282, 17.253], [5.024, 7.957, 19.167], [7.432, 9.756, 22.421], [3.651, 2.765, 21.03], [7.535, 7.999, 18.987], [8.901, 6.26, 21.032], [6.178, 2.757, 20.834], [8.576, 1.007, 22.843], [7.562, 4.53, 18.913], [9.004, 8.017, 17.579], [2.183, 9.761, 22.425], [1.175, 6.24, 18.718], [3.327, 4.515, 22.844], [10.261, 4.409, 19.057], [5.063, 6.215, 17.186], [8.576, 4.505, 22.842], [4.766, 4.516, 21.318], [8.581, 8.009, 22.849], [7.428, 2.756, 22.418], [3.781, 1.075, 17.405], [0.453, 3.171, 13.701], [5.063, 4.521, 19.218], [2.18, 2.763, 22.42], [3.754, 7.953, 17.468], [0.884, 4.513, 22.794], [8.903, 9.756, 21.031], [1.172, 9.755, 18.7], [0.853, 9.295, 14.49], [10.02, 8.008, 21.323], [10.016, 4.508, 21.318], [0.932, 9.752, 20.841], [7.431, 6.258, 22.421], [2.562, 6.092, 17.175], [6.34, 9.742, 18.723], [3.332, 8.015, 22.851], [1.203, 2.789, 18.667], [5.116, 2.804, 17.244], [3.457, 8.058, 15.43], [5.045, 1.027, 19.146], [6.179, 9.755, 20.837], [6.139, 8.009, 22.794], [3.789, 4.479, 17.681], [9.041, 4.228, 14.953], [6.134, 4.512, 22.792], [2.18, 6.264, 22.424], [10.304, 7.998, 19.197], [0.928, 2.757, 20.836], [9.024, 8.121, 15.54], [8.967, 4.618, 17.432], [6.179, 6.258, 20.836], [10.257, 1.177, 19.039], [0.929, 6.257, 20.838], [0.076, 3.141, 16.664], [9.258, 9.395, 12.999], [3.327, 1.014, 22.842], [8.9, 2.756, 21.028], [2.29, 1.014, 18.862], [0.889, 8.008, 22.799], [0.885, 1.013, 22.793], [7.551, 0.965, 19.006], [6.416, 6.271, 18.716], [10.242, 9.766, 17.306], [10.017, 1.007, 21.319], [6.602, 6.923, 15.302], [9.804, 7.817, 14.076], [2.763, 9.68, 15.075], [3.505, 0.77, 15.405], [2.419, 9.715, 17.059], [9.128, 5.234, 13.199], [4.941, 9.713, 17.294], [2.621, 2.86, 17.18], [7.786, 6.274, 17.12], [7.411, 8.294, 12.22], [8.032, 2.719, 17.221], [9.582, 1.383, 15.052], [8.311, 6.754, 13.452], [10.269, 10.566, 13.83], [4.803, 1.481, 11.053], [2.078, 9.158, 11.434], [2.326, 4.482, 19.106], [2.101, 6.259, 15.013]]}, "run_times": ["melt and quench of 2 cells with the learned potential PET-MAD, 64 runs (162 atoms): 1,758 to 5,861 s each on 4 vCPUs (AMD EPYC, Intel Xeon).", "r²SCAN relaxation, 127 runs (162 atoms): 90 to 885 s each on 16 vCPUs (AMD EPYC, Intel Xeon).", "HSE06 single point, 4 runs (162 atoms): 445 to 780 s each on 16 vCPUs (AMD EPYC, Intel Xeon)."]}